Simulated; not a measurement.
{"series": "Capture at the (+3/+2) level of Sn_Hf in monoclinic HfO₂, alone and with a neighbouring defect", "what_changes": "the neighbour", "about": "These values are gathered from the members' own records, and the series may have further members that aren't given here. A pair of members is compared in the methods that have both. The methods disagree on it if two put it in opposite orders, each by more than any stated margin, and it's otherwise too close to tell if one is within that margin. Signs are counted likewise. A percentage is null where the mean size is within the margin. Agreement between methods doesn't show that they're right.", "quantities": [{"quantity": "the level above the valence band, in eV", "methods_and_checks": ["DFT, in supercells of 120 to 224 sites, with the screened hybrid HSE06, r²SCAN with 1/ε∞ of exact exchange (DD-r²SCAN), the middle-range hybrid HISS and plain r²SCAN. Each has its own band edges and its own curves, along the line between the two charges' minima. A small v is a vacancy. HSE06's levels passed their lab check, missing 55 measured ones, mostly in Si, Ge and GaN, by 0.13 eV on average (10% of the gap), while HISS's and r²SCAN's failed it. HSE06's differences within a host missed by 0.14 eV, nearly their own mean size, its only three in oxides were about 0.4 eV too shallow, and no gate oxide or silicon nitride was checked."], "members": [{"member": "C_O–Sn_Hf", "note": "It lies on site 2 of O's 2 kinds (3 Hf at a mean 2.08 Å in the crystal). +3 is never the stable charge. Its own record has further notes. In C_O–Sn_Hf(+3), Sn has left its site. In C_O–Sn_Hf(+3), C has left its site. In C_O–Sn_Hf(+2), Sn has left its site. In C_O–Sn_Hf(+2), C has left its site.", "HSE06": 2.15, "DD-r²SCAN": 2.6, "HISS": 2.63, "r²SCAN": 1.47}, {"member": "S_O–Sn_Hf", "note": "It lies on site 2 of O's 2 kinds (3 Hf at a mean 2.08 Å in the crystal). +3 is never the stable charge. Its own record has further notes. In S_O–Sn_Hf(+3), S has left its site. In S_O–Sn_Hf(+2), S has left its site.", "HSE06": 0.92, "DD-r²SCAN": 1.33, "HISS": 1.34}, {"member": "Sn_Hf–Cu_i", "note": "Its own record has further notes.", "HSE06": 0.66, "DD-r²SCAN": 0.96, "HISS": 0.94, "r²SCAN": 0.35}]}, {"quantity": "the mean of the two charges' relaxation energies, in eV", "methods_and_checks": ["DFT, in supercells of 120 to 224 sites, with the screened hybrid HSE06, r²SCAN with 1/ε∞ of exact exchange (DD-r²SCAN), the middle-range hybrid HISS and plain r²SCAN. Each has its own band edges and its own curves, along the line between the two charges' minima. A small v is a vacancy. These missed their lab check: 20 in HSE06, mostly in GaN, were too large by 0.17 eV on average (53% of their mean), as an offset and not a factor, though changes within a host were good to 28%."], "members": [{"member": "C_O–Sn_Hf", "note": "It lies on site 2 of O's 2 kinds (3 Hf at a mean 2.08 Å in the crystal). +3 is never the stable charge. Its own record has further notes. In C_O–Sn_Hf(+3), Sn has left its site. In C_O–Sn_Hf(+3), C has left its site. In C_O–Sn_Hf(+2), Sn has left its site. In C_O–Sn_Hf(+2), C has left its site.", "HSE06": 1.3, "DD-r²SCAN": 1.37, "HISS": 1.42, "r²SCAN": 1.21}, {"member": "S_O–Sn_Hf", "note": "It lies on site 2 of O's 2 kinds (3 Hf at a mean 2.08 Å in the crystal). +3 is never the stable charge. Its own record has further notes. In S_O–Sn_Hf(+3), S has left its site. In S_O–Sn_Hf(+2), S has left its site. r²SCAN's rests on an extended curve.", "HSE06": 1.31, "DD-r²SCAN": 1.42, "HISS": 1.41, "r²SCAN": 1.1}, {"member": "Sn_Hf–Cu_i", "note": "Its own record has further notes.", "HSE06": 1.06, "DD-r²SCAN": 1.1, "HISS": 1.18, "r²SCAN": 0.87}], "agreement": {"margin": 0.03, "all methods": {"on_each_member's_sign": {"agree": 3, "disagree": 0}, "on_each_pair's_order": {"agree": 2, "disagree": 1}}, "DD-r²SCAN against HSE06": {"on_each_member's_sign": {"agree": 3, "disagree": 0}, "on_each_pair's_order": {"agree": 2, "disagree": 0, "too_close_to_tell": 1}, "mean_difference": 0.0733, "mean_absolute_difference_as_percent_of_the_mean_size": 6.0, "mean_absolute_difference_in_changes_between_members_as_percent_of_their_mean_size": 28.0}, "HISS against HSE06": {"on_each_member's_sign": {"agree": 3, "disagree": 0}, "on_each_pair's_order": {"agree": 2, "disagree": 0, "too_close_to_tell": 1}, "mean_difference": 0.113, "mean_absolute_difference_as_percent_of_the_mean_size": 9.3, "mean_absolute_difference_in_changes_between_members_as_percent_of_their_mean_size": 8.0}, "r²SCAN against HSE06": {"on_each_member's_sign": {"agree": 3, "disagree": 0}, "on_each_pair's_order": {"agree": 2, "disagree": 0, "too_close_to_tell": 1}, "mean_difference": -0.163, "mean_absolute_difference_as_percent_of_the_mean_size": 13.4, "mean_absolute_difference_in_changes_between_members_as_percent_of_their_mean_size": 48.0}}}, {"quantity": "the classical barrier to capturing a hole, in eV, where the level is in the gap and the curves give one under 2.5", "methods_and_checks": ["DFT, in supercells of 120 to 224 sites, with the screened hybrid HSE06, r²SCAN with 1/ε∞ of exact exchange (DD-r²SCAN), the middle-range hybrid HISS and plain r²SCAN. Each has its own band edges and its own curves, along the line between the two charges' minima. A small v is a vacancy. These missed their lab check: half of 16 in HSE06 were 0.12 to 2.3 eV where the measured activation energy is under 0.09, so a high one doesn't show that the real capture is slow."], "members": [{"member": "C_O–Sn_Hf", "note": "It lies on site 2 of O's 2 kinds (3 Hf at a mean 2.08 Å in the crystal). +3 is never the stable charge. Its own record has further notes. In C_O–Sn_Hf(+3), Sn has left its site. In C_O–Sn_Hf(+3), C has left its site. In C_O–Sn_Hf(+2), Sn has left its site. In C_O–Sn_Hf(+2), C has left its site.", "r²SCAN": 0.04}, {"member": "S_O–Sn_Hf", "note": "It lies on site 2 of O's 2 kinds (3 Hf at a mean 2.08 Å in the crystal). +3 is never the stable charge. Its own record has further notes. In S_O–Sn_Hf(+3), S has left its site. In S_O–Sn_Hf(+2), S has left its site. DD-r²SCAN's and r²SCAN's rest on an extended curve.", "HSE06": 0.02, "DD-r²SCAN": 0.0, "HISS": 0.0}, {"member": "Sn_Hf–Cu_i", "note": "Its own record has further notes.", "HSE06": 0.03, "DD-r²SCAN": 0.0, "HISS": 0.01, "r²SCAN": 0.08}]}]}